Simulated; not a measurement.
{"property": "capture of carriers at a defect's level", "host": "α-Al₂O₃", "formula": "Al2O3", "space_group": "R-3c", "defect": "Ca on a site of Al next to an interstitial H", "symbol": "Ca_Al–H_i", "level": "(+2/+1)", "series": ["Capture at the levels of Ca_Al–H_i in α-Al₂O₃", "Capture at the (+2/+1) level of Ca_Al in α-Al₂O₃, alone and with a neighbouring defect", "Capture at the (+2/+1) level of H_i in α-Al₂O₃, alone and with a neighbouring defect"], "method": "Every value is calculated by DFT, and not measured, in our plane-wave PAW DFT code. Each is under its method's name: the screened hybrid HSE06; DD-r²SCAN, which is r²SCAN with a share of 1/ε∞ = 0.322 of unscreened exact exchange; the middle-range hybrid HISS; or plain r²SCAN, whose gap is too narrow. The cell has 190 sites, on r²SCAN's lattice, with one mean-value k-point and smooth cutoffs centred on 510 eV (HSE06 and HISS) and 540 eV (DD-r²SCAN and r²SCAN). Each charge's start came from a search of many sites, shapes and spins in r²SCAN and HSE06, on an earlier build. HSE06 relaxed those starts. To find two states that a downhill path joins, one charge's structure is then given the other charge and relaxed. Each method relaxed both states at those spins, and followed each along the line through the minima, with closed shells kept unpolarised. Lower electronic states were searched for at both minima's structures, and not at the other points. The points take a looser SCF tolerance than the default, which moved a test's energy by under 0.2 meV. Where the carrier leaves its orbital on the defect, the difference of the two curves is extended as a straight line. Levels have Kumagai and Oba's correction (Phys. Rev. B 89, 195205), and count from that method's own band edges. The ions beyond the cell are added, as a second vibration that a point charge displaces, to the relaxation energies, Huang–Rhys factors, light, barriers and cross-sections. Cross-sections follow Alkauskas, Yan and Van de Walle (Phys. Rev. B 90, 075202), on each method's anharmonic curves. All take HSE06's electron–phonon coupling with the bands within 26 meV of the edge, uncorrected for the cell's charge, and a point charge's Sommerfeld factor at HSE06's harmonic mean mass. That analysis is by our own code. There is no spin–orbit coupling, dispersion term, vibrational entropy or narrowing of the gap by vibrations.", "lab_check": {"result": "This kind missed most of the marks that were set before it was compared with measurements. Only its levels passed. The figures are HSE06's, mostly for Si, Ge and GaN, and no gate oxide or silicon nitride was checked.", "levels": "Passed in HSE06 and DD-r²SCAN, and missed in the other two. 55 of 57 were found, and missed by 0.13 eV on average (10% of the gap), and by up to 0.67. DD-r²SCAN's missed by 0.13, HISS's by 0.18 and r²SCAN's by 0.28. Differences within a host missed by 0.14 eV, which is 90% of their mean size, though those over 0.2 eV had the right sign in 93% of pairs. The only three in oxides (Ga₂O₃ and ZnO) were all about 0.4 eV too shallow (34 to 71% of their depth). HSE06's gaps of GaN and AlN are 8% too narrow, and the other hybrids' 5 to 16% too wide. Oxides' gaps may be further off.", "relaxation_energies": "Missed. 20 were too large by 0.17 eV on average (53% of the measured mean), as an offset and not a factor, and the other hybrids' were larger still. In GaN about 0.07 eV of that comes from how the measured ones are defined. Changes within a host were good to 28%, and those over 0.1 eV had the right sign in 96% of pairs. Ten phonon energies were 37% too low, largely as they leave out the ions beyond the cell.", "light": "Missed. All 16 energies were too low, by 0.45 eV on average (17%; DD-r²SCAN's missed by 12% and HISS's by 11%) and by up to 1.3 in ZnO, though changes over 0.2 eV within a host all had the right sign. Ten widths in GaN were within 11% on average, but their order was unreliable.", "cross_sections": "Missed badly. 30 of 44 got a value. The 16 that release under three times their relaxation energy were off by a median factor of 10, and by up to 10⁵. The other 14 were off by a median factor of about 6,000, and by up to 10¹⁰ or more, nearly all too low, as were all 7 at attractive centres.", "barriers": "Missed. The cross-sections' own had a value for only 11, which missed by 0.02 eV on average, or as much as their size. Of the 16 classical barriers on the curves, 8 were under 0.1 eV, and the rest were 0.12 to 2.3 eV. So a high barrier or a small cross-section here doesn't show that the real capture is slow."}, "known_error": "A random sample, of 69 levels of 25 defects, was repeated in HSE06 in a cell about twice as large, at one k-point. In gaps over 2 eV the levels moved by 0.3% of the gap on average, the relaxation energies by 1.5% of their mean and the barriers by 5% of theirs. In narrower gaps those were 1.3%, 7% and 27%, the last mostly in a few cases. Cross-sections typically moved under twofold, but at worst by over 10⁵ (in Ge). By the later, fuller set of those repeats, about one in nine distances between the minima, and one in seven Huang–Rhys factors, moved by 10% or more. Searching 26 crossings in all coordinates changed their barriers by about 20% of their mean, and lowered 5 by over 0.1 eV. In a small cell, VASP's HSE06 repeated 172 sums of the two relaxation energies to 0.3% of their mean in the wider gaps, and to 0.5% in the narrower. In one more it ended in another electronic state, and was 55% higher. A barrier that rests on an extended curve is rough. Searching 61 defects again, with three times the random moves, found a lower state at 7 of their 183 stable charges (4%).", "definitions": "Q is the mass-weighted distance along the straight line from the higher charge's minimum (x = 0) to the lower's (x = 1). A charge's relaxation energy is its energy at the other's structure above its own minimum. Its phonon energy is from the cell's curvature along Q about that minimum, and its Huang–Rhys factor counts the phonons in its relaxation. A barrier on the curves is the least classical energy at which the two states meet, with the carrier at its band's edge. Tunnelling or a crossing off the line can make a real activation energy far lower, and a repulsive centre's field adds to it. Marcus's is (released − λ)²/4λ, for the mean relaxation energy λ, where the two are within twofold. A capture is inverted if it releases more than the final charge's relaxation energy. Light's energies are vertical ones, between the level and that band's edge. They're given where they lie in the gap and both charges keep the carrier on the defect, and don't show that it glows. A width is at half height, for a Gaussian. It takes one vibration along the line for all those in the cell, and so is narrower than they would give wherever soft and stiff ones both take part. A cross-section is for direct capture by many phonons alone, into one final structure, and is the coefficient over √(3kT/m), with the density-of-states mass. It leaves out capture through excited or hydrogen-like states, other vibrations, Auger capture and light, so a real one can be far larger. The carrier is taken to be in its band, though many oxides trap holes by themselves. A host's atom between the sites, with an empty site beside it, has sometimes just swung aside by about 1 Å, with its bonds whole. A small v is a vacancy.", "notes_with_values_in_HSE06_unless_they_name_another_method": ["Some of these results are doubtful; see the notes after them."], "band_gap_eV": {"HSE06": 8.11, "DD-r²SCAN": 10.15, "HISS": 9.45, "r²SCAN": 7.15}, "level_above_valence_band_eV": {"HSE06": 0.19, "DD-r²SCAN": 1.2, "HISS": 0.64, "r²SCAN": -0.33}, "distance_between_the_minima_u½Å": {"HSE06": 1.79, "DD-r²SCAN": 2.12, "HISS": 2.11, "r²SCAN": 1.06}, "longest_move_of_an_atom_Å": {"HSE06": 0.18, "DD-r²SCAN": 0.21, "HISS": 0.2, "r²SCAN": 0.09}, "part_of_each_relaxation_energy_from_ions_beyond_the_cell_eV": 0.39, "states": [{"charge": 2, "net_spin_μB": 2, "structure_in_HSE06": "One H lies between the sites, with 1 O at 0.99 Å. One Ca lies 0.51 Å from a 6-fold site of Al, with 8 O at 2.09 to 2.90 Å and 1 H at 2.15 Å. Those two atoms are 2.15 Å apart.", "relaxation_is_a_rough_one_from_an_extended_curve_in": "HSE06, HISS and r²SCAN", "relaxation_energy_eV": {"HSE06": 1.29, "DD-r²SCAN": 1.45, "HISS": 1.53, "r²SCAN": 0.54}, "phonon_energy_meV": {"HSE06": 49, "DD-r²SCAN": 50, "HISS": 50, "r²SCAN": 30}, "Huang_Rhys_factor": {"HSE06": 22.0, "DD-r²SCAN": 25.0, "HISS": 26.0, "r²SCAN": 8.5}}, {"charge": 1, "net_spin_μB": 1, "structure_in_HSE06": "One H lies between the sites, with 1 O at 0.99 Å. One Ca lies 0.49 Å from a 6-fold site of Al, with 7 O at 2.08 to 2.90 Å and 1 H at 2.15 Å. Those two atoms are 2.15 Å apart.", "relaxation_energy_eV": {"HSE06": 1.59, "DD-r²SCAN": 1.86, "HISS": 1.85, "r²SCAN": 0.75}, "phonon_energy_meV": {"HSE06": 59, "DD-r²SCAN": 55, "HISS": 56, "r²SCAN": 57}, "Huang_Rhys_factor": {"HSE06": 24.0, "DD-r²SCAN": 30.0, "HISS": 30.0, "r²SCAN": 9.8}}], "electron_capture": {"reaction": "Ca_Al–H_i(+2) + e⁻ → Ca_Al–H_i(+1)", "centre": "attractive", "energy_released_eV": {"HSE06": 7.93, "DD-r²SCAN": 8.95, "HISS": 8.8, "r²SCAN": 7.48}, "barrier_rests_on_an_extended_curve_in": "HSE06, DD-r²SCAN, HISS and r²SCAN", "barrier_on_the_curves_eV": {"HSE06": "over 2.5", "DD-r²SCAN": "over 2.5", "HISS": "over 2.5", "r²SCAN": "over 2.5"}, "Marcus's_barrier_eV": {"HSE06": "over 2.5", "DD-r²SCAN": "over 2.5", "HISS": "over 2.5", "r²SCAN": "over 2.5"}, "emitted_light_eV": {"HSE06": 6.34, "DD-r²SCAN": 7.1, "HISS": 6.95, "r²SCAN": 6.73}, "its_width_at_0_K_eV": {"HSE06": 0.72, "DD-r²SCAN": 0.8, "HISS": 0.8, "r²SCAN": 0.6}, "doubts_on_the_cross_section": "In HSE06 the capture releases over three times its relaxation energy, where one vibration gives far too little, and other routes usually take over. An attractive centre often captures much faster through its hydrogen-like states.", "direct_multiphonon_cross_section_at_300_K_cm²": {"HSE06": "under 1e-24", "DD-r²SCAN": "under 1e-24", "HISS": "under 1e-24", "r²SCAN": "under 1e-24"}, "in_HSE06": {"coupling_eV_per_u½Å": 0.019, "coupling_taken_at": "Ca_Al–H_i(+2)", "Sommerfeld_factor_at_300_K": 20.0}}, "hole_capture": {"reaction": "Ca_Al–H_i(+1) + h⁺ → Ca_Al–H_i(+2)", "centre": "repulsive", "energy_released_eV": {"HSE06": 0.19, "DD-r²SCAN": 1.2, "HISS": 0.64, "r²SCAN": -0.33}, "barrier_rests_on_an_extended_curve_in": "HSE06 and DD-r²SCAN", "barrier_on_the_curves_eV": {"DD-r²SCAN": 0.03}, "Marcus's_barrier_eV": {"HSE06": 0.27, "DD-r²SCAN": 0.03, "HISS": 0.16, "r²SCAN": 0.37}, "absorbed_light_that_frees_the_carrier_eV": {"HSE06": 1.78, "DD-r²SCAN": 3.05, "HISS": 2.5, "r²SCAN": 0.42}, "direct_multiphonon_cross_section_at_300_K_cm²": {"HSE06": 1.7e-21, "DD-r²SCAN": 6.4e-18, "HISS": 9.1e-20, "r²SCAN": 1.4e-24}, "its_range_among_the_hybrids_in_decades": 3.6, "in_HSE06": {"coupling_eV_per_u½Å": 0.032, "coupling_taken_at": "Ca_Al–H_i(+2)", "Sommerfeld_factor_at_300_K": 0.0013, "coefficient_at_300_K_cm³_per_s": 1.3e-14, "cross_section_cm²": {"150 K": 1.6e-23, "450 K": 2.7e-20}, "its_activation_energy_near_300_K_eV": 0.19}}, "agreement_between_methods": {"the_level_lies": {"in the gap's lower half": "HSE06, DD-r²SCAN and HISS", "outside the gap": "r²SCAN"}, "the_lower_barrier_on_the_curves_is": {"the hole's": "HSE06, DD-r²SCAN, HISS and r²SCAN"}, "the_electron's_capture_is": {"inverted": "HSE06, DD-r²SCAN, HISS and r²SCAN"}, "the_hole's_capture_is": {"not inverted": "HSE06, DD-r²SCAN, HISS and r²SCAN"}, "range_of_λ_among_the_hybrids_as_percent_of_its_mean": 16}, "atoms_in_HSE06": {"orbital_that_takes_the_carrier": "By Löwdin's projections at x = 0.5 and one k-point, which can make like atoms differ, it has 38% on O12 (mostly p), 33% on O4 (mostly p) and 5% on O13 (mostly p), and 13% on the half of the atoms that is furthest from the defect.", "bonds_and_near_distances_that_change_most_Å_from_+2_to_+1": ["O12–Al3 2.241 → 2.033", "O4–O12 2.18 → 2.37", "Al5–O12 1.952 → 1.812", "O9–Ca1 2.812 → 2.913", "Al3–O10 1.792 → 1.877", "Al4–O14 1.879 → 1.962", "O4–Ca1 2.156 → 2.076"], "columns": "atom | place at x = 0, in Å from the defect's middle | move to x = 1, in Å | moments at x = 0 and 1, in μB | Bader charges likewise", "nearest_atoms": ["H1 | 0.05 -0.95 -0.49 | 0.02 0.00 0.00 | 0.00 0.00 | 0.61 0.60", "Ca1 | -0.05 0.95 0.49 | -0.10 0.01 -0.03 | 0.04 0.02 | 1.56 1.54", "O1 | 0.64 -0.66 -1.24 | 0.00 0.00 -0.01 | 0.00 0.00 | -1.52 -1.51", "O2 | -1.07 -0.85 0.83 | -0.02 -0.02 0.00 | 0.00 0.00 | -1.65 -1.66", "O3 | -1.02 2.75 0.92 | -0.01 0.04 0.01 | 0.35 0.35 | -1.38 -1.39", "Al1 | -0.13 -2.10 -2.26 | 0.01 0.01 0.00 | 0.00 0.00 | 2.59 2.59", "O4 | 2.01 0.54 0.94 | -0.17 0.07 -0.02 | 0.33 0.00 | -1.41 -1.67", "O5 | 1.58 -1.89 0.89 | -0.01 -0.01 -0.01 | 0.00 0.00 | -1.71 -1.72", "O6 | 0.64 2.07 -1.35 | -0.02 0.01 -0.01 | 0.00 0.00 | -1.68 -1.69", "O7 | -1.74 -2.12 -1.33 | 0.00 -0.01 0.00 | 0.00 0.00 | -1.72 -1.72", "Al2 | 2.39 -0.68 -0.48 | 0.01 0.04 0.09 | 0.01 0.00 | 2.59 2.59", "O8 | -1.59 0.75 -1.35 | -0.02 -0.01 -0.02 | 0.01 0.00 | -1.69 -1.69", "O9 | 0.82 2.04 2.93 | 0.00 0.03 0.04 | 0.01 0.00 | -1.72 -1.73", "O10 | 0.60 -0.72 3.01 | 0.04 -0.01 0.00 | 0.00 0.00 | -1.73 -1.72", "Al3 | 2.26 -0.66 2.35 | 0.08 0.04 -0.12 | 0.01 0.00 | 2.58 2.59", "O11 | -0.86 4.84 0.74 | -0.01 0.03 -0.01 | 0.50 0.50 | -1.27 -1.26", "O12 | 3.85 -0.62 0.77 | -0.01 -0.05 0.10 | 0.50 0.00 | -1.27 -1.72", "Al4 | 4.73 0.83 -0.04 | -0.03 -0.08 0.06 | 0.01 0.00 | 2.59 2.59", "Al5 | 4.71 -2.05 1.78 | -0.01 0.03 -0.06 | 0.01 0.00 | 2.59 2.59", "O13 | 5.40 -0.51 -1.31 | 0.01 -0.01 0.00 | 0.04 0.00 | -1.70 -1.72", "O14 | 5.39 2.03 -1.32 | 0.00 -0.02 0.02 | 0.00 0.00 | -1.73 -1.72"]}, "curves_in_HSE06": {"columns": "x | Q in u½Å | the cell's energy in eV above its own minimum, of Ca_Al–H_i(+2) | of Ca_Al–H_i(+1). Brackets mark a point that the curve leaves out, as one charge's electrons are changing their state there or before it, and a dash one that wasn't obtained.", "points": ["-1.61 | -2.89 | 2.602 | –", "-1.19 | -2.13 | 1.403 | –", "-0.79 | -1.41 | 0.607 | –", "-0.40 | -0.72 | 0.154 | (1.770)", "0.00 | 0.00 | 0.000 | 1.196", "0.25 | 0.45 | 0.055 | 0.705", "0.50 | 0.90 | 0.207 | 0.319", "0.75 | 1.35 | (0.405) | 0.081", "1.00 | 1.79 | (0.540) | 0.000", "1.33 | 2.38 | (0.712) | 0.147", "1.66 | 2.98 | (1.156) | 0.610", "2.00 | 3.58 | (1.932) | 1.411", "2.34 | 4.19 | – | 2.613"]}, "host_crystal": {"primitive_cell_Å": ["-4.7596 0.0000 0.0000", "2.3798 -4.1219 0.0000", "-2.3798 1.3740 4.3321"], "supercell_matrix": [[-2, -3, -1], [0, 2, -1], [3, 0, -1]], "nearest_image_Å": 12.7, "means_over_directions_in_r²SCAN": {"optical_permittivity": 3.1, "static_permittivity": 10.1, "mean_longitudinal_optical_phonon_meV": 108}, "masses_of_one_band_and_valley_in_HSE06": {"electron": {"density_of_states": 0.38, "harmonic_mean": 0.38}, "hole": {"density_of_states": 2.1, "harmonic_mean": 0.9}}}, "notes_on_the_results": {"notes_with_values_in_HSE06_unless_they_name_another_method": ["This Ca_Al–H_i(+2) lies 0.05 eV above the lowest that was found at that charge. The level between the two charges' lowest states is at 0.24 eV from the valence band's edge.", "In DD-r²SCAN the carrier changes its orbital on the defect between the minima. The curves keep to one orbital, so barriers beyond that change are less sure.", "In r²SCAN the level lies outside the gap, so one of the two charges would give up its carrier to a band."]}, "run_times": ["HSE06 relaxation and search for lower electronic states in our DFT code, 3 runs (191 atoms): 23 to 38 s each on one H100.", "HSE06 in our DFT code: both charges' relaxations, the points of both curves, and the searches for lower electronic states (191 atoms): 182 s on one H100.", "HSE06 relaxation of the perfect supercell, and band edges in the primitive cell, in our DFT code (190 atoms): 22 s on one H200.", "HSE06 electron–phonon couplings with the band edges in our DFT code (191 atoms): 82 s on one H100.", "DD-r²SCAN in our DFT code: both charges' relaxations, the points of both curves, and the searches for lower electronic states (191 atoms): 251 s on one H100.", "DD-r²SCAN relaxation of the perfect supercell, and band edges in the primitive cell, in our DFT code (190 atoms): 14 s on one H200.", "HISS in our DFT code: both charges' relaxations, the points of both curves, and the searches for lower electronic states (191 atoms): 234 s on one H100.", "HISS relaxation of the perfect supercell, and band edges in the primitive cell, in our DFT code (190 atoms): 28 s on one H200.", "r²SCAN in our DFT code: both charges' relaxations, the points of both curves, and the searches for lower electronic states (191 atoms): 1,333 s on 32 vCPUs (AMD EPYC 9755).", "r²SCAN relaxation of the perfect supercell, and band edges in the primitive cell, in our DFT code (190 atoms): 12 s on 32 vCPUs (AMD EPYC)."]}